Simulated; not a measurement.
{"formula": "LaYIn3", "space_group": "Cmcm", "property": "Bader charges", "method": {"name": "r²SCAN, with Bader's analysis of the density", "program": "our DFT code", "known_error": "In our tests on over 100 crystals, our DFT code's and VASP's mean charges of an element differed by 0.01 e in the median, and by about 0.3 e at most, in perchlorates, where our DFT code's match a calculation with all the electrons."}, "notes": ["Sites are numbered by element in the order of the structure's list, and are given only where an element's atoms differ by 0.05 e or more.", "A Bader charge is not an oxidation state: in a salt it's usually smaller, and in an alloy it also counts how the atoms share the space.", "Our own script averages the atoms' charges, and gives any maximum of the density on a bond between two like atoms of a non-metal or metalloid to those atoms.", "Electrons between the atoms, as in an electride, count as an atom's unless the density has a maximum there."], "caution": "The crystal's structure or ground state is in some doubt; see the notes after the results.", "values": {"mean_charges_e": {"La": 1.27, "Y": 1.43, "In": -0.9}, "charges_of_unlike_sites_e": {"In1": -0.78, "In2": -0.64, "In3": -1.28}, "mean_basin_volumes_Å3": {"La": 25.5, "Y": 19.9, "In": 31.6}}, "structure": {"cell": {"a": 3.95, "b": 29.36, "c": 4.841}, "sites": [["La", "4c", 0, 0.0748, 0.25], ["Y", "4c", 0, 0.7888, 0.25], ["In", "4c", 0, 0.3768, 0.25], ["In", "4c", 0, 0.475, 0.25], ["In", "4c", 0, 0.6801, 0.25]], "relaxed_in": "r²SCAN", "starting_structure": "a calculated one from the Alexandria database"}, "ground_state": {"method": "r²SCAN", "program": "our DFT code", "energy_above_hull_meV_per_atom": 30, "magnetic_order": "ferromagnetic", "kind_of_order_is_decided_in_this_method": false}, "notes_on_the_results": {"notes": ["The remaining notes are on the crystal's structure and ground state.", "The magnetic order is undecided, since the lowest states are too close to rank with confidence. DFT often gives a metal weak moments that the real one lacks, so this one's may not be real."]}, "run_times": {"this_property": ["Our DFT code, r²SCAN single point with Bader charges (10 atoms, 480 k-points, spin-polarised): 60 s on 16 vCPUs (AMD EPYC)."]}}